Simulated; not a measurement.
{"material": "amorphous Al₀.₉Nb₀.₁O₁.₆ on GaN", "family": "amorphous insulators on GaN and silicon carbide", "design": {"channel": "GaN", "host": "Al", "guest": "Nb", "share": 0.1, "nitrogen": 0}, "what": "one cell of amorphous Al₀.₉Nb₀.₁O₁.₆", "formula": "Al41Nb5O74", "method": "Quenched from the melt with the learned potential PET-MAD, which also gave the vibrations, and relaxed with its cell in r²SCAN (our DFT code). The gap with vibrations is from one snapshot, so its difference from the gap at rest is noisy. A gap is at Γ. It passes over one filled level for every 20 anions, and up to as many empty ones that are spread over fewer than ten atoms. Our DFT code is version 0.2.0, and VASP is version 6.6.1, in our patched build r10. PET-MAD gives forces in two ways, as the gradient of its energy and by a quicker direct prediction, which needn't agree with it. This cell was quenched with the gradient, and the glasses in the method's own check against measurements with the direct forces. The optical permittivity is from r²SCAN in VASP.", "check_against_measurements": {"summary": "Barriers for holes were compared with 18 photoemission values from three groups, mostly of simple oxides on GaN. A change of insulator within one group's values was 0.63 eV off, against 1.03 eV for predicting no change, but among the metal oxides alone it was hardly better than predicting no change. Barriers for electrons failed the same check (1.6 eV off, no better than no change), and oxynitrides, the interface's own dipole and the other properties are unchecked.", "properties": {"barrier for holes": {"bar": "missed, with an error in a change of 0.63 eV, where 0.5 was allowed and predicting no change gives 1.03", "least_change_taken_as_resolved": "0.65 eV"}}, "failed": {"barrier for electrons": "an error in a change of 1.63 eV, against a bar of 0.50 and 1.60 for predicting no change"}}, "known_limit": "Against 12 measured cases on GaN and SiC, ten of this method's conduction edges were within about 0.8 eV, as often high as low. MgO's was about 3 eV too low, and that of an oxide of Al and Ti 1.5 eV too high. So a change in the barrier for electrons between insulators was no better than predicting none.", "caveats": ["By our own rule, a cell is partly crystallised if its cations' strongest Bragg peak is over half a perfect crystal's. Glassy ones have 0.15 to 0.4 of it, and some lie between.", "The hybrid's gaps of these glasses can miss those of real films by about 2 eV either way. Silica's is 9.9 eV against a measured 8.9 (Afanas'ev and Stesmans, 2000), and MgO's barriers on GaN are 2.3 eV for holes and 0.1 for electrons, against a measured 1.2 and 2.8 (Supardan and colleagues, 2019)."], "quench_ps": 14.7, "partly_crystallised": false, "density_g_cm3": 3.264, "optical_permittivity_zz": 2.971, "gap_ev": {"r2scan": 4.239, "hse06": 5.426, "dielectric_dependent_pbe0": 7.075, "dielectric_dependent_pbe0_with_vibrations": 7.217}, "cations": {"Al": {"anions_around": 4.512, "median_bond_angstrom": 1.803}, "Nb": {"anions_around": 5.8, "median_bond_angstrom": 2.011}}, "largest_force_left_ev_angstrom": 0.044, "structure_from_learned_potential": {"lattice_angstrom": [[11.221, 0.0, 0.0], [0.0, 11.221, 0.0], [0.0, 0.0, 11.221]], "sites_fractional": [["O", 0.8218, 0.7523, 0.7958], ["Al", 0.2622, 0.5431, 0.8839], ["Al", 0.0803, 0.9854, 0.812], ["Al", 0.2129, 0.9427, 0.4022], ["Nb", 0.6756, 0.9875, 0.497], ["O", 0.4064, 0.5652, 0.4227], ["O", 0.5202, 0.9965, 0.6212], ["O", 0.7678, 0.899, 0.0036], ["O", 0.15, 0.0383, 0.3031], ["Al", 0.8034, 0.8964, 0.7272], ["O", 0.7881, 0.5512, 0.5915], ["Al", 0.948, 0.3515, 0.1852], ["O", 0.6931, 0.5208, 0.3515], ["O", 0.368, 0.2178, 0.3888], ["Al", 0.2813, 0.1341, 0.7687], ["Al", 0.771, 0.9475, 0.1655], ["O", 0.3995, 0.004, 0.0392], ["Al", 0.3051, 0.354, 0.6733], ["O", 0.7932, 0.086, 0.5537], ["Al", 0.2039, 0.4891, 0.1588], ["O", 0.7045, 0.0025, 0.7959], ["O", 0.7692, 0.3186, 0.4684], ["O", 0.5006, 0.5215, 0.1571], ["O", 0.0483, 0.3341, 0.9121], ["O", 0.4802, 0.2737, 0.0622], ["O", 0.8184, 0.3585, 0.096], ["Al", 0.8698, 0.2256, 0.5497], ["O", 0.4521, 0.7581, 0.0594], ["Al", 0.5599, 0.6613, 0.1191], ["O", 0.2464, 0.6426, 0.1447], ["O", 0.7811, 0.1074, 0.1052], ["O", 0.7084, 0.9604, 0.3312], ["Al", 0.5453, 0.0089, 0.7767], ["O", 0.9126, 0.8933, 0.4332], ["O", 0.0705, 0.0159, 0.987], ["O", 0.5375, 0.8627, 0.438], ["O", 0.2187, 0.4869, 0.7397], ["O", 0.6878, 0.6485, 0.0315], ["Al", 0.534, 0.5435, 0.326], ["Al", 0.05, 0.8725, 0.1015], ["O", 0.3283, 0.1961, 0.625], ["O", 0.1249, 0.9249, 0.5396], ["Nb", 0.6655, 0.2516, 0.0876], ["Al", 0.4169, 0.1328, 0.51], ["Al", 0.9183, 0.7893, 0.3205], ["O", 0.7208, 0.865, 0.598], ["Al", 0.2014, 0.302, 0.9485], ["Al", 0.0827, 0.4357, 0.403], ["Al", 0.239, 0.0127, 0.0002], ["O", 0.4396, 0.6539, 0.6892], ["O", 0.8926, 0.5847, 0.0607], ["O", 0.0531, 0.776, 0.2353], ["O", 0.4412, 0.1176, 0.8231], ["Al", 0.0751, 0.1672, 0.3335], ["O", 0.4314, 0.5071, 0.8955], ["O", 0.2455, 0.9925, 0.8393], ["Al", 0.9977, 0.4855, 0.9758], ["Al", 0.2975, 0.7452, 0.0419], ["O", 0.9398, 0.4104, 0.3286], ["O", 0.6517, 0.5569, 0.7843], ["O", 0.9927, 0.6163, 0.7309], ["O", 0.2534, 0.4282, 0.5304], ["Al", 0.3493, 0.5685, 0.5706], ["Al", 0.4265, 0.893, 0.5396], ["O", 0.8883, 0.1373, 0.9191], ["Al", 0.7629, 0.5, 0.0168], ["Al", 0.7531, 0.0465, 0.9422], ["O", 0.0137, 0.474, 0.5354], ["O", 0.1579, 0.5439, 0.3184], ["O", 0.9012, 0.2758, 0.6899], ["O", 0.2816, 0.288, 0.8155], ["Nb", 0.8092, 0.5893, 0.7497], ["O", 0.9371, 0.968, 0.1617], ["Al", 0.1823, 0.6977, 0.2847], ["O", 0.1079, 0.5891, 0.9257], ["Al", 0.5127, 0.8994, 0.0222], ["Al", 0.9748, 0.9898, 0.5351], ["O", 0.5173, 0.3861, 0.3779], ["Nb", 0.8323, 0.508, 0.4323], ["O", 0.2094, 0.869, 0.0699], ["O", 0.3331, 0.8469, 0.6569], ["O", 0.5687, 0.6957, 0.2714], ["Al", 0.6312, 0.2792, 0.4], ["O", 0.0614, 0.434, 0.1169], ["Al", 0.0339, 0.7133, 0.8561], ["Al", 0.4691, 0.4287, 0.0314], ["O", 0.9974, 0.2027, 0.1902], ["Al", 0.1025, 0.5446, 0.6428], ["O", 0.1504, 0.3027, 0.3636], ["Al", 0.18, 0.8094, 0.6311], ["O", 0.1025, 0.1382, 0.768], ["O", 0.5744, 0.1479, 0.4708], ["O", 0.9763, 0.7862, 0.986], ["O", 0.1058, 0.8246, 0.7721], ["Al", 0.8281, 0.7393, 0.0498], ["O", 0.6494, 0.2461, 0.2455], ["O", 0.4392, 0.4357, 0.6512], ["Al", 0.9505, 0.0999, 0.0738], ["O", 0.9889, 0.1437, 0.4708], ["O", 0.2653, 0.4361, 0.0095], ["O", 0.8559, 0.4816, 0.8774], ["O", 0.3151, 0.3974, 0.2209], ["Al", 0.9764, 0.2267, 0.8126], ["O", 0.9433, 0.9673, 0.7006], ["O", 0.2025, 0.6582, 0.5877], ["Al", 0.3976, 0.7753, 0.7837], ["O", 0.6088, 0.1161, 0.9785], ["O", 0.3438, 0.001, 0.4679], ["Al", 0.5043, 0.5267, 0.7589], ["O", 0.6336, 0.4074, 0.0008], ["O", 0.5027, 0.8739, 0.8559], ["O", 0.2595, 0.7984, 0.3708], ["Al", 0.5965, 0.845, 0.2955], ["O", 0.807, 0.79, 0.2047], ["Nb", 0.338, 0.3738, 0.3784], ["Al", 0.4357, 0.1471, 0.9812], ["O", 0.3013, 0.7039, 0.8881], ["O", 0.6007, 0.9101, 0.1519], ["O", 0.9016, 0.6477, 0.3889], ["O", 0.2648, 0.1717, 0.0082]]}, "structure_after_r2scan": {"lattice_angstrom": [[11.226, 0.029, -0.038], [0.029, 11.301, -0.11], [-0.038, -0.11, 11.047]], "sites_fractional": [["O", 0.8052, 0.7515, 0.7952], ["Al", 0.2634, 0.5419, 0.8849], ["Al", 0.08, 0.9841, 0.8096], ["Al", 0.2098, 0.9457, 0.4048], ["Nb", 0.6729, 0.994, 0.4993], ["O", 0.405, 0.5668, 0.4215], ["O", 0.516, 0.9982, 0.6194], ["O", 0.771, 0.9004, 0.0015], ["O", 0.1511, 0.0364, 0.2991], ["Al", 0.8002, 0.8947, 0.7287], ["O", 0.7884, 0.5557, 0.5875], ["Al", 0.9517, 0.35, 0.1836], ["O", 0.6951, 0.5163, 0.3443], ["O", 0.3758, 0.2148, 0.3834], ["Al", 0.2771, 0.1352, 0.7676], ["Al", 0.7736, 0.9505, 0.1659], ["O", 0.3995, 0.0059, 0.0414], ["Al", 0.2991, 0.3532, 0.6712], ["O", 0.8012, 0.0842, 0.5521], ["Al", 0.2043, 0.4911, 0.1615], ["O", 0.6998, 0.0031, 0.7947], ["O", 0.7709, 0.3188, 0.4683], ["O", 0.4985, 0.5236, 0.157], ["O", 0.0472, 0.3343, 0.9126], ["O", 0.4807, 0.2756, 0.0633], ["O", 0.8189, 0.3584, 0.097], ["Al", 0.8722, 0.2262, 0.5469], ["O", 0.452, 0.7587, 0.0616], ["Al", 0.5597, 0.6603, 0.1185], ["O", 0.2489, 0.6436, 0.1491], ["O", 0.7824, 0.108, 0.1063], ["O", 0.7138, 0.9648, 0.3333], ["Al", 0.5407, 0.0092, 0.7777], ["O", 0.9217, 0.8886, 0.436], ["O", 0.0702, 0.0135, 0.9861], ["O", 0.5403, 0.8672, 0.4329], ["O", 0.2164, 0.488, 0.7381], ["O", 0.6874, 0.6478, 0.0298], ["Al", 0.5348, 0.5443, 0.3265], ["Al", 0.0515, 0.8736, 0.1029], ["O", 0.3237, 0.1963, 0.6217], ["O", 0.1267, 0.9343, 0.5469], ["Nb", 0.6661, 0.2531, 0.088], ["Al", 0.4178, 0.1322, 0.51], ["Al", 0.9203, 0.7869, 0.3206], ["O", 0.7205, 0.8693, 0.594], ["Al", 0.1996, 0.303, 0.951], ["Al", 0.0899, 0.4331, 0.4086], ["Al", 0.2389, 0.0129, 0.0002], ["O", 0.4376, 0.6492, 0.6892], ["O", 0.8924, 0.5855, 0.0639], ["O", 0.0548, 0.775, 0.2345], ["O", 0.4379, 0.1193, 0.8236], ["Al", 0.0777, 0.1659, 0.3308], ["O", 0.4304, 0.505, 0.8941], ["O", 0.2454, 0.9933, 0.8366], ["Al", 0.9972, 0.4873, 0.9758], ["Al", 0.2976, 0.7449, 0.0453], ["O", 0.945, 0.406, 0.3308], ["O", 0.6503, 0.5464, 0.7809], ["O", 0.9889, 0.6214, 0.7354], ["O", 0.2485, 0.4279, 0.5239], ["Al", 0.345, 0.568, 0.5694], ["Al", 0.4253, 0.8919, 0.5325], ["O", 0.8874, 0.1369, 0.9182], ["Al", 0.7633, 0.4993, 0.0174], ["Al", 0.7524, 0.0466, 0.9424], ["O", 0.0124, 0.4743, 0.5379], ["O", 0.1556, 0.5442, 0.3199], ["O", 0.9015, 0.276, 0.69], ["O", 0.276, 0.2891, 0.8144], ["Nb", 0.8051, 0.59, 0.7504], ["O", 0.9384, 0.9688, 0.1634], ["Al", 0.1815, 0.6966, 0.2904], ["O", 0.1101, 0.5883, 0.9289], ["Al", 0.51, 0.8986, 0.0246], ["Al", 0.972, 0.993, 0.5382], ["O", 0.5197, 0.389, 0.3829], ["Nb", 0.8348, 0.5075, 0.4276], ["O", 0.2106, 0.8698, 0.07], ["O", 0.3357, 0.8426, 0.6515], ["O", 0.574, 0.6949, 0.2732], ["Al", 0.6316, 0.2817, 0.4037], ["O", 0.0627, 0.4345, 0.1173], ["Al", 0.0424, 0.7137, 0.8595], ["Al", 0.4678, 0.4283, 0.0307], ["O", 0.0005, 0.2022, 0.1869], ["Al", 0.098, 0.5489, 0.6465], ["O", 0.154, 0.3, 0.3597], ["Al", 0.1808, 0.8105, 0.6269], ["O", 0.1001, 0.136, 0.7668], ["O", 0.5768, 0.1532, 0.478], ["O", 0.9761, 0.7848, 0.9867], ["O", 0.1091, 0.8234, 0.7719], ["Al", 0.8274, 0.7389, 0.0488], ["O", 0.6485, 0.2458, 0.2474], ["O", 0.4333, 0.4321, 0.6464], ["Al", 0.9504, 0.0975, 0.0726], ["O", 0.9922, 0.1445, 0.4688], ["O", 0.2666, 0.4367, 0.0103], ["O", 0.8561, 0.4818, 0.877], ["O", 0.3168, 0.3976, 0.2198], ["Al", 0.9754, 0.2255, 0.8134], ["O", 0.941, 0.9636, 0.7053], ["O", 0.1984, 0.6574, 0.5878], ["Al", 0.3962, 0.773, 0.7823], ["O", 0.6085, 0.118, 0.9792], ["O", 0.3445, 0.0022, 0.4636], ["Al", 0.5024, 0.5215, 0.7556], ["O", 0.6333, 0.4071, 0.0019], ["O", 0.4997, 0.8742, 0.8556], ["O", 0.2541, 0.7984, 0.3831], ["Al", 0.6094, 0.8426, 0.2944], ["O", 0.8051, 0.7927, 0.2061], ["Nb", 0.3418, 0.3694, 0.3772], ["Al", 0.4338, 0.1478, 0.9842], ["O", 0.301, 0.7025, 0.8885], ["O", 0.6036, 0.9101, 0.1516], ["O", 0.9023, 0.6457, 0.3837], ["O", 0.2633, 0.1725, 0.0088]]}, "run_times": ["r²SCAN and HSE06 on the channel's crystal in our DFT code (4 atoms): 11 s on 16 vCPUs (Intel Xeon).", "melt and quench of the insulator on the channel with PET-MAD, 10 runs (302 atoms): 1,630 to 3,047 s each on 16 vCPUs (AMD EPYC).", "r²SCAN relaxation of the stack in our DFT code, 10 runs (392 atoms): 337 to 1,024 s each on 16 vCPUs (AMD EPYC, Intel Xeon).", "melt, quench and vibrations of the glass with PET-MAD, on its energy's gradient, 6 runs (120 atoms): 4,209 to 6,207 s each on 4 vCPUs (AMD EPYC).", "r²SCAN relaxation of the glass in our DFT code, 6 runs (120 atoms): 85 to 287 s each on 16 vCPUs (AMD EPYC, Intel Xeon).", "levels of the glass in our DFT code, once with HSE06 and twice with dielectric-dependent PBE0, 6 runs (120 atoms): 135 to 245 s each on 16 vCPUs (AMD EPYC)."]}